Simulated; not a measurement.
{"formula": "CaScTiIr2", "space_group": "I-4m2", "property": "electric field gradients and quadrupole couplings", "method": {"name": "r²SCAN", "program": "dft", "known_error": "These runs use's own PAW data, which differ from the ground state's."}, "notes": ["The gradients are for atoms at rest. Vzz is the tensor's principal value of largest size. A coupling is the size of eQVzz/h, for the isotope's tabulated quadrupole moment Q (Stone, IAEA, INDC(NDS)-0833, 2021).", "Spin–orbit coupling is left out, which can move the gradients at and beside Ir. In our tests it moved some heavy elements' by next to nothing, and Bi's in Bi₂Se₃ by over half."], "caution": "Some of these results are doubtful; see the notes after them.", "structure": {"cell": {"a": 4.27, "c": 11.17}, "sites": [["Ca", "2a", 0, 0, 0], ["Sc", "2c", 0, 0.5, 0.25], ["Ti", "2d", 0, 0.5, 0.75], ["Ir", "4e", 0, 0, 0.3848]], "relaxed_in": "r²SCAN", "starting_structure": "a calculated one from the Alexandria database"}, "values": {"sites": {"Ca": {"Vzz_1e21_V_per_m2": 1.26, "asymmetry": 0.0, "isotope": "43Ca", "quadrupole_coupling_size_MHz": 1.24, "highest_NQR_line_MHz": 0.266}, "Sc": {"Vzz_1e21_V_per_m2": 2.79, "asymmetry": 0.0, "isotope": "45Sc", "quadrupole_coupling_size_MHz": 14.8, "highest_NQR_line_MHz": 3.18}, "Ti": {"Vzz_1e21_V_per_m2": 2.28, "asymmetry": 0.0, "isotope": "49Ti", "quadrupole_coupling_size_MHz": 13.6, "highest_NQR_line_MHz": 2.92}, "Ir": {"Vzz_1e21_V_per_m2": -27.3, "asymmetry": 0.17, "Vzz_axis": "along c (towards a neighbouring Ir)", "isotope": "191Ir", "quadrupole_coupling_size_MHz": 538, "highest_NQR_line_MHz": 270}}}, "ground_state": {"method": "r²SCAN", "program": "dft", "energy_above_hull_meV_per_atom": 79, "magnetic_order": "none"}, "notes_on_the_results": {"notes": ["By Löwdin's projections in the DFT code, Ir's d orbitals hold 8.16 electrons, and dxy + dx²−y² − (dxz + dyz)/2 − dz² is +0.11, with z along the axis of Vzz. These counts move charge from anions to cations, so they compare only between sites with like neighbours, and to about 0.03 electron. A positive imbalance makes Vzz more positive, but uneven p orbitals, which aren't counted, often outweigh it.", "The gradient at Ir is less sure than the known error says.", "At Ca, Sc and Ti, a coarser mesh of k-points may change the gradient by up to a quarter, or by 0.04 × 10²¹ V/m² where it is small."]}, "run_times": {"this_property": ["r²SCAN single point with electric field gradients (5 atoms, 4,000 k-points): 1.9 min on 4 vCPUs (Intel Xeon).", "r²SCAN single point with electric field gradients on a coarser k-mesh as a check (5 atoms, 1,944 k-points): 19 s on 4 vCPUs (Intel Xeon).", "r²SCAN single point (5 atoms, 864 k-points): 18 s on 4 vCPUs (Intel Xeon).", "Together these used 9.9 vCPU-minutes."]}}